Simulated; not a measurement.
{"subject": "Diffusion of W along the coincidence interface of Mo(110) with two sheets of graphene", "series": ["Solutes and the host's own atoms diffusing along the coincidence interface of Mo(110) with two sheets of graphene, in which the moving element changes", "Diffusion of W along interfaces of Mo (bcc), in which the liner or cap changes"], "method": "Plane-wave PAW r²SCAN+rVV10, at a cutoff of 450 eV, with no spin–orbit coupling, zero-point energy, tunnelling or entropy. The periodic cell has 184 sites and one defect, 10.4 Å from its images. Its size is fixed, as are the atoms at its second interface, 13.3 Å away through the Mo and 5.9 Å on the other side. The sheets were kept from sliding as a whole. The perfect crystal's cell has 128 sites, and meshes that are about as dense. A learned potential proposed the defect's forms and the hops between them, some of several atoms at once, from 4.5 Å into the Mo, where heights are negative, to 1.0 Å beyond the interface. The guest wasn't tried on the sites of the C or inside that, where it may lie lower. An optimiser of ours then relaxed on r²SCAN+rVV10's forces the forms that might be lowest, and the forms and saddles of the lowest routes, aiming at 0.03 eV/Å, on 4 k-points and with a Gaussian smearing of 0.25 eV. Those runs had no spin. It passed by those of the host's hops that the potential, corrected by the case's DFT results, put about 0.3 eV or more under their route's top. Hops in which atoms pass from site to site in a ring round the cell were left out. Each relaxed hop was traced from end to end, in steps that move no atom by more than about 1 Å, so a short one may have no points but its ends and its top. No frequencies were calculated. Each energy is a single point on 28 k-points, with a search for lower electronic states, extrapolated from a smearing of 0.15 eV. There the program solves a few k-points and interpolates to the rest, and the search's trials take a coarser mesh. The other methods are such single points on r²SCAN+rVV10's deciding structures, on 28 k-points, scaled to their own volume of Mo: rev-vdW-DF2 (390 eV, lengths × 1.0015) and RPBE+D4 (390 eV, lengths × 0.9959). Lengths, charges and moments are r²SCAN+rVV10's. A route is a chain of hops that carries W on without end, at least partly along the named direction, and its migration barrier is its highest point over that defect's lowest form. A guest and its vacancy or extra atom travel together, within about half the cell's width, so routes on which they part are left out. Each activation energy counts from the lowest state in its own cell, so where the interface binds the mover it can have a higher one than the crystal and still carry more. An activation energy adds the cost of forming that defect from the lowest state of W in the same cell, with the host's atoms taken from or given to the perfect crystal.", "known_errors": "In random cases without a gap, a second search, twice as hard and on another potential, changed the easiest direction's value by 0.03 eV on average (2% of the mean value), and by over 0.1 eV in 4 of 32, and the other direction's by 0.02 eV on average (1% of the mean value), and by over 0.1 eV in 3 of 32. In tests, mostly of metals' grain boundaries, a new search in a cell of about twice the area changed the easiest direction's value by 0.15 eV on average (8% of the mean value), and by over 0.1 eV in 7 of 12, and the other direction's by 0.13 eV on average (6% of the mean value), and by over 0.1 eV in 3 of 11. One ordered boundary or interface at 0 K isn't a real one, which is more disordered and has many routes.", "lab_check": "This sort missed its lab check, of activation energies along wires' interfaces. Differences between liners or caps were off by 0.39 eV, or 128% of their measured size. Real liners and caps are often amorphous, and ours are crystals.", "clean_interface": {"method": "r²SCAN+rVV10", "surface_cells_of_wire_and_partner": [16, 22], "angle_between_their_shortest_lattice_vectors_deg": 6.2, "wire_strain_percent": 0, "partner_principal_strains_percent": [-0.1, -2.6], "wire_thickness_A": 13.3, "partner_thickness_A": 5.9, "wire_atoms_in_a_full_layer": 16, "wire_atoms_added_at_the_interface": 0, "wires_outer_layers": [{"atoms": 16, "spacing_from_the_partners_first_layer_A": 2.43}], "pairs_across_the_interface": {"Mo-C": {"shortest_A": 2.25, "within_2.76_A": {"pairs_per_nm2": 33.1, "mean_A": 2.51}}}, "work_of_separation_J_m2": 0.99, "work_of_parting_one_layer_within_the_wire_J_m2": 6.68, "found_by": "learned potentials' searches over translations and the number of the wire's atoms, with the lowest forms relaxed in r²SCAN+rVV10. The orientation and termination were chosen, and the interface was kept sharp."}, "doubts": ["Some of these results are doubtful; see the notes after them."], "in_the_perfect_crystal": [{"defect": "W on a site", "searched": {"PET-MAD": {"starts": 5, "forms": 1}, "r²SCAN+rVV10": {"forms": 1}}, "forms": [{"form": "A", "W": {"neighbours_A": {"Mo": [2.72, 2.72, 2.72, 2.72, 2.72, 2.72, 2.72, 2.72, 3.14, 3.14, 3.14, 3.14, 3.14, 3.14]}, "next_atom_beyond_those_A": 4.45, "Voronoi_volume_A3": 15.6, "from_the_nearest_Mo_site_A": 0.0, "Bader_charge_e": -0.18}, "over_the_lowest_form_eV": {"r²SCAN+rVV10": 0.0}}], "lowest_form_over_the_lowest_state_of_W_here_eV": {"r²SCAN+rVV10": 0.0, "rev-vdW-DF2": 0.0, "RPBE+D4": 0.0}}, {"defect": "W in place of Mo, with one Mo vacancy", "searched": {"PET-MAD": {"starts": 25, "forms": 6, "paths": 15}, "r²SCAN+rVV10": {"forms": 6, "paths": 1}}, "forms": [{"form": "A", "W": {"neighbours_A": {"Mo": [2.7, 2.7, 2.7, 2.7, 2.74, 2.74, 2.74, 2.74, 3.14, 3.14, 3.14, 3.14, 3.17]}, "next_atom_beyond_those_A": 4.4, "Voronoi_volume_A3": 15.8, "from_the_nearest_Mo_site_A": 0.03, "Bader_charge_e": -0.25}, "emptiest_Mo_site_before_it_was_emptied": {"neighbours_A": {"Mo": [2.72, 2.72, 2.72, 2.72, 2.72, 2.72, 2.72, 2.72, 3.14, 3.14, 3.14, 3.14, 3.14, 3.14]}, "next_atom_beyond_those_A": 4.45, "Voronoi_volume_A3": 15.5}, "nearest_atom_to_that_site_now_A": 2.7, "W_to_that_A": 3.11, "over_the_lowest_form_eV": {"r²SCAN+rVV10": 0.0}}, {"form": "B", "W": {"neighbours_A": {"Mo": [2.7, 2.7, 2.7, 2.72, 2.72, 2.73, 2.73, 3.11, 3.12, 3.12, 3.15, 3.16, 3.16]}, "next_atom_beyond_those_A": 4.42, "Voronoi_volume_A3": 17.0, "from_the_nearest_Mo_site_A": 0.02, "Bader_charge_e": -0.12}, "emptiest_Mo_site_before_it_was_emptied": {"neighbours_A": {"Mo": [2.72, 2.72, 2.72, 2.72, 2.72, 2.72, 2.72, 2.72, 3.14, 3.14, 3.14, 3.14, 3.14, 3.14]}, "next_atom_beyond_those_A": 4.45, "Voronoi_volume_A3": 15.5}, "nearest_atom_to_that_site_now_A": 2.7, "W_to_that_A": 2.7, "over_the_lowest_form_eV": {"r²SCAN+rVV10": 0.05}}], "lowest_form_over_the_lowest_state_of_W_here_eV": {"r²SCAN+rVV10": 3.21, "rev-vdW-DF2": 2.85, "RPBE+D4": 3.39}, "main_hops": [{"hop": 1, "between_forms": ["B", "B"], "atoms_that_move_A": [["W", 2.68]], "W_at_the_top": {"neighbours_A": {"Mo": [2.66, 2.66, 2.66, 2.66, 2.66, 2.66]}, "next_atom_beyond_those_A": 3.36, "Voronoi_volume_A3": 19.2, "Bader_charge_e": -0.01}, "top_over_its_two_ends_eV": {"r²SCAN+rVV10": [1.61, 1.61]}, "top_over_the_lowest_form_eV": {"r²SCAN+rVV10": 1.66}}], "lowest_route_in_any_direction": {"hops_in_a_repeat": 5, "repeat_A": 2.72, "highest_hop": 1, "migration_barrier_eV": {"r²SCAN+rVV10": 1.66, "rev-vdW-DF2": 1.45, "RPBE+D4": 1.42}}}, {"defect": "W as an interstitial, or on a site beside an interstitial Mo atom", "not_calculated": "The learned potential put this defect's forms, and any routes that it found, over 1 eV above another's."}], "at_the_interface": [{"defect": "W on a site", "searched": {"PET-MAD": {"starts": 48, "forms": 32}, "r²SCAN+rVV10": {"forms": 18}}, "forms": [{"form": "A", "W": {"height_A": -3.35, "neighbours_A": {"Mo": [2.66, 2.71, 2.72, 2.72, 2.72, 2.72, 2.75, 2.75, 3.09, 3.11, 3.13, 3.16, 3.16, 3.16]}, "next_atom_beyond_those_A": 4.38, "Voronoi_volume_A3": 15.5, "from_the_nearest_Mo_site_A": 0.0, "Bader_charge_e": -0.12}, "over_the_lowest_form_eV": {"r²SCAN+rVV10": 0.0}}], "lowest_form_over_the_lowest_state_of_W_here_eV": {"r²SCAN+rVV10": 0.0, "rev-vdW-DF2": 0.0, "RPBE+D4": 0.0}}, {"defect": "W in place of Mo, with one Mo vacancy", "searched": {"PET-MAD": {"starts": 352, "forms": 320, "paths": 644}, "r²SCAN+rVV10": {"forms": 138, "paths": 57, "further_tops_looked_at": 13}}, "forms": [{"form": "A", "W": {"height_A": -3.32, "neighbours_A": {"Mo": [2.67, 2.68, 2.69, 2.71, 2.74, 2.75, 2.75, 2.78, 3.09, 3.14, 3.16, 3.18, 3.19]}, "next_atom_beyond_those_A": 4.29, "Voronoi_volume_A3": 15.9, "from_the_nearest_Mo_site_A": 0.08, "Bader_charge_e": -0.18}, "emptiest_Mo_site_before_it_was_emptied": {"height_A": -1.17, "neighbours_A": {"C": [2.56, 2.74, 2.83, 3.06, 3.13], "Mo": [2.66, 2.72, 2.72, 2.73, 2.74, 2.75, 3.12, 3.12, 3.15, 3.18]}, "next_atom_beyond_those_A": 3.3, "Voronoi_volume_A3": 15.6}, "nearest_atom_to_that_site_now_A": 2.18, "W_to_that_A": 3.13, "over_the_lowest_form_eV": {"r²SCAN+rVV10": 0.0}}, {"form": "B", "W": {"height_A": -1.23, "neighbours_A": {"C": [2.47, 2.64, 2.64, 2.84, 3.13, 3.17, 3.18], "Mo": [2.62, 2.66, 2.69, 2.7, 2.73, 2.73, 3.08, 3.09, 3.12]}, "next_atom_beyond_those_A": 3.47, "Voronoi_volume_A3": 14.8, "from_the_nearest_Mo_site_A": 0.12, "Bader_charge_e": 0.06}, "emptiest_Mo_site_before_it_was_emptied": {"height_A": -1.25, "neighbours_A": {"Mo": [2.63, 2.63, 2.7, 2.7, 2.71, 2.75]}, "next_atom_beyond_those_A": 3.08, "Voronoi_volume_A3": 16.6}, "nearest_atom_to_that_site_now_A": 2.4, "W_to_that_A": 3.25, "host_atoms_well_off_their_sites": 5, "over_the_lowest_form_eV": {"r²SCAN+rVV10": 0.05}}, {"form": "C", "W": {"height_A": -3.31, "neighbours_A": {"Mo": [2.69, 2.69, 2.69, 2.71, 2.74, 2.74, 2.76, 2.78, 3.11, 3.13, 3.17, 3.17, 3.2]}, "next_atom_beyond_those_A": 4.34, "Voronoi_volume_A3": 15.9, "from_the_nearest_Mo_site_A": 0.05, "Bader_charge_e": -0.18}, "emptiest_Mo_site_before_it_was_emptied": {"height_A": -1.18, "neighbours_A": {"C": [2.41, 2.61, 2.69, 3.0], "Mo": [2.68, 2.72, 2.72, 2.73, 2.74, 2.75, 3.11, 3.12]}, "next_atom_beyond_those_A": 3.14, "Voronoi_volume_A3": 15.1}, "nearest_atom_to_that_site_now_A": 2.2, "W_to_that_A": 3.11, "over_the_lowest_form_eV": {"r²SCAN+rVV10": 0.09}}], "lowest_form_over_the_lowest_state_of_W_here_eV": {"r²SCAN+rVV10": 1.05, "rev-vdW-DF2": 1.02, "RPBE+D4": 1.61}, "main_hops": [], "lowest_route_along_[-111]": "None was finished.", "lowest_route_along_[1-12]": "None was finished."}, {"defect": "W as an interstitial, or on a site beside an interstitial Mo atom", "not_calculated": "The learned potential put this defect's forms, and any routes that it found, over 1 eV above another's."}], "no_result": "These searches give no activation energy along the interface.", "notes_on_the_results": {"doubts": ["For W on a site, at the interface: in RPBE+D4, the program warns that its dispersion energy in the cell without the defect may not compare with other structures'.", "For W on a site, at the interface: in RPBE+D4, the program warns that its dispersion energy at its lowest form may not compare with other structures'.", "For W in place of Mo, with one Mo vacancy, at the interface: in RPBE+D4, the program warns that its dispersion energy in the cell without the defect may not compare with other structures'.", "For W in place of Mo, with one Mo vacancy, at the interface: in RPBE+D4, the program warns that its dispersion energy at its lowest form may not compare with other structures'."]}, "run_times": ["r²SCAN+rVV10 stresses of the perfect crystal, for its lattice, in the DFT code (1 atoms): 11 s on 16 vCPUs (AMD EPYC).", "search for forms and paths on the learned potential PET-MAD, 22 runs (127 to 184 atoms): 2 to 6,268 s each on 8 vCPUs (AMD EPYC 9755).", "search for forms and paths on the learned potential PET-MAD, 2 runs (183 to 185 atoms): 8,877 to 16,508 s each on 16 vCPUs (AMD EPYC 9755).", "force constants on the learned potential PET-MAD, from which DFT's optimiser starts, 28 runs (183 to 184 atoms): 87 to 1,011 s each on 8 vCPUs (AMD EPYC 9755).", "r²SCAN+rVV10 relaxations of forms, paths and saddles in the DFT code, 31 runs (183 to 184 atoms): 9 to 537 s each on one H100.", "r²SCAN+rVV10 single point, with a search for lower electronic states, in the DFT code, 9 runs (127 to 184 atoms): 31 to 66 s each on one H100.", "rev-vdW-DF2 stresses of the perfect crystal, for its lattice, in the DFT code (1 atoms): 12 s on 16 vCPUs (AMD EPYC).", "rev-vdW-DF2 single point, with a search for lower electronic states, in the DFT code, 8 runs (127 to 184 atoms): 14 to 35 s each on one H100.", "RPBE+D4 stresses of the perfect crystal, for its lattice, in the DFT code (1 atoms): 9 s on 16 vCPUs (AMD EPYC).", "RPBE+D4 single point, with a search for lower electronic states, in the DFT code, 8 runs (127 to 184 atoms): 20 to 29 s each on one H100.", "r²SCAN+rVV10 relaxations of forms, paths and saddles in the DFT code, 7 runs (127 to 128 atoms): 400 to 1,263 s each on 8 vCPUs (AMD EPYC 9755).", "r²SCAN+rVV10 single point, with a search for lower electronic states, in the DFT code (128 atoms): 28 s on one H200.", "rev-vdW-DF2 single point, with a search for lower electronic states, in the DFT code (128 atoms): 14 s on one H200.", "RPBE+D4 single point, with a search for lower electronic states, in the DFT code (128 atoms): 29 s on one H200."]}